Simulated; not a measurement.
{"series": "A free film of Hf0.5Zr0.5O2 with faces that come from the fluorite cube's {100}, 6 layers of cations thick, at its crystal's own lattice, bare", "what_changes": "the phase and its face", "about": "These values are gathered from the members' own records, and the series may have further members that aren't given here. A pair of members is compared in the methods that have both. The methods disagree on it if two put it in opposite orders, each by more than any stated margin, and it's otherwise too close to tell if one is within that margin. Signs are counted likewise. A percentage is null where the mean size is within the margin. Agreement between methods doesn't show that they're right.", "quantities": [{"quantity": "the mean surface energy of its two faces, in J/m²", "methods_and_checks": ["Single points, in VASP unless another code is named, on r²SCAN+rVV10 structures that the learned potential PET-MAD searched, at 0 K with static nuclei. One-shot HSE06 is HSE06's energy and levels on r²SCAN+rVV10's orbitals, without self-consistency. r²SCAN+rVV10's bare surface energies, as means over Wulff shapes, against 17 measured on oxides, nearly all by calorimetry on powders: 28% off on average (our mark is 25%), and 7 are too large in size; the changes between them are 79% off (mark 50%), and 37 of 49 go the right way. This missed our marks. The measurements disagree too: monoclinic ZrO2 has 3.45 J/m² by its heat of solution (Radha et al., 2009), and 1.93 by that of adsorbing water (Drazin and Castro, 2015). r²SCAN+rVV10's shifts of the outer atoms, against 18 from diffraction on TiO2, Al2O3, MgO and ZnO: 64% off on average (our mark is 40%), and 12 are too large in size; 16 of 18 have the right sign. This missed our marks. A search with twice the effort, from another seed, found a lower form, by over 0.02 J/m², in 0 of 40 bare films that keep their phase. The largest gain was 0.00 J/m², or 0% of their mean surface energy. The records give the forms so found, but a film with no such start may have missed as much."], "members": [{"member": "antipolar orthorhombic (Pbca), (001)", "note": "A film that we count as having left this phase is 0.16 J/m² lower in r²SCAN+rVV10. Any faces with which it leaves its phase are passed over, so its faces needn't be those that it has at other thicknesses. It was cut through a plane of cations, which left at least one face grooved or stepped, with its outer plane only partly filled. Its layers here are equal groups of cations in order of their heights as cut, and one may span two planes.", "r²SCAN+rVV10": 2.084, "r²SCAN": 1.81, "PBEsol": 1.662, "LDA": 1.907, "one-shot HSE06": 1.656}, {"member": "antipolar orthorhombic (Pbca), (010)", "note": "A film that we count as having left this phase is 0.06 J/m² lower in r²SCAN+rVV10.", "r²SCAN+rVV10": 2.09, "r²SCAN": 1.826, "PBEsol": 1.698, "LDA": 1.932, "one-shot HSE06": 1.659}, {"member": "antipolar orthorhombic (Pbca), (100)", "note": "A film that we count as having left this phase is 0.36 J/m² lower in r²SCAN+rVV10. Any faces with which it leaves its phase are passed over, so its faces needn't be those that it has at other thicknesses.", "r²SCAN+rVV10": 2.234, "r²SCAN": 1.985, "PBEsol": 1.83, "LDA": 2.051, "one-shot HSE06": 1.848, "HSE06": 1.843}, {"member": "monoclinic (P2₁/c), (001)", "r²SCAN+rVV10": 1.924, "r²SCAN": 1.67, "PBEsol": 1.619, "LDA": 1.906, "one-shot HSE06": 1.543, "HSE06": 1.541, "PBEsol in Quantum ESPRESSO": 1.619}, {"member": "monoclinic (P2₁/c), (010)", "r²SCAN+rVV10": 1.688, "r²SCAN": 1.465, "PBEsol": 1.396, "LDA": 1.647, "one-shot HSE06": 1.356, "HSE06": 1.355}, {"member": "monoclinic (P2₁/c), (100)", "r²SCAN+rVV10": 2.064, "r²SCAN": 1.836, "PBEsol": 1.697, "LDA": 1.917, "one-shot HSE06": 1.718, "HSE06": 1.715}, {"member": "non-polar orthorhombic (Pbcn), (001)", "r²SCAN+rVV10": 1.936, "r²SCAN": 1.717, "PBEsol": 1.596, "LDA": 1.802, "one-shot HSE06": 1.585, "HSE06": 1.581}, {"member": "non-polar orthorhombic (Pbcn), (010)", "note": "A film that we count as having left this phase is 0.08 J/m² lower in r²SCAN+rVV10.", "r²SCAN+rVV10": 1.626, "r²SCAN": 1.423, "PBEsol": 1.324, "LDA": 1.526, "one-shot HSE06": 1.328, "HSE06": 1.325}, {"member": "non-polar orthorhombic (Pbcn), (100)", "note": "A film that we count as having left this phase is 0.41 J/m² lower in r²SCAN+rVV10. Any faces with which it leaves its phase are passed over, so its faces needn't be those that it has at other thicknesses.", "r²SCAN+rVV10": 2.258, "r²SCAN": 2.035, "PBEsol": 1.859, "LDA": 2.059, "one-shot HSE06": 1.886, "HSE06": 1.88}, {"member": "polar orthorhombic (Pca2₁), (001)", "note": "It has left its phase, as it was cut, and its middle fits the monoclinic (P2₁/c) crystal."}, {"member": "polar orthorhombic (Pca2₁), (010)", "note": "A film that we count as having left this phase is 0.40 J/m² lower in r²SCAN+rVV10. Any faces with which it leaves its phase are passed over, so its faces needn't be those that it has at other thicknesses.", "r²SCAN+rVV10": 2.201, "r²SCAN": 1.961, "PBEsol": 1.805, "LDA": 2.024, "one-shot HSE06": 1.833, "HSE06": 1.829}, {"member": "polar orthorhombic (Pca2₁), (100)", "note": "A film that we count as having left this phase is 0.04 J/m² lower in r²SCAN+rVV10.", "r²SCAN+rVV10": 1.874, "r²SCAN": 1.602, "PBEsol": 1.544, "LDA": 1.822, "one-shot HSE06": 1.452, "HSE06": 1.449}, {"member": "tetragonal (P4₂/nmc), (001)", "note": "A film that we count as having left this phase is 0.13 J/m² lower in r²SCAN+rVV10. Any faces with which it leaves its phase are passed over, so its faces needn't be those that it has at other thicknesses.", "r²SCAN+rVV10": 1.702, "r²SCAN": 1.427, "PBEsol": 1.395, "LDA": 1.704, "one-shot HSE06": 1.298, "HSE06": 1.298}, {"member": "tetragonal (P4₂/nmc), (110)", "note": "A film that we count as having left this phase is 0.64 J/m² lower in r²SCAN+rVV10. Any faces with which it leaves its phase are passed over, so its faces needn't be those that it has at other thicknesses.", "r²SCAN+rVV10": 2.193, "r²SCAN": 1.92, "PBEsol": 1.862, "LDA": 2.189, "one-shot HSE06": 1.813, "HSE06": 1.811}], "agreement": {"margin": 0.02, "all methods": {"on_each_member's_sign": {"agree": 13, "disagree": 0}, "on_each_pair's_order": {"agree": 64, "disagree": 7, "too_close_to_tell": 7}}, "r²SCAN against r²SCAN+rVV10": {"on_each_member's_sign": {"agree": 13, "disagree": 0}, "on_each_pair's_order": {"agree": 71, "disagree": 0, "too_close_to_tell": 7}, "mean_difference": -0.246, "mean_absolute_difference_as_percent_of_the_mean_size": 12.4, "mean_absolute_difference_in_changes_between_members_as_percent_of_their_mean_size": 11.5}, "PBEsol against r²SCAN+rVV10": {"on_each_member's_sign": {"agree": 13, "disagree": 0}, "on_each_pair's_order": {"agree": 70, "disagree": 1, "too_close_to_tell": 7}, "mean_difference": -0.353, "mean_absolute_difference_as_percent_of_the_mean_size": 17.7, "mean_absolute_difference_in_changes_between_members_as_percent_of_their_mean_size": 21.0}, "LDA against r²SCAN+rVV10": {"on_each_member's_sign": {"agree": 13, "disagree": 0}, "on_each_pair's_order": {"agree": 66, "disagree": 2, "too_close_to_tell": 10}, "mean_difference": -0.107, "mean_absolute_difference_as_percent_of_the_mean_size": 5.4, "mean_absolute_difference_in_changes_between_members_as_percent_of_their_mean_size": 34.2}, "one-shot HSE06 against r²SCAN+rVV10": {"on_each_member's_sign": {"agree": 13, "disagree": 0}, "on_each_pair's_order": {"agree": 70, "disagree": 2, "too_close_to_tell": 6}, "mean_difference": -0.377, "mean_absolute_difference_as_percent_of_the_mean_size": 18.9, "mean_absolute_difference_in_changes_between_members_as_percent_of_their_mean_size": 17.9}, "HSE06 against r²SCAN+rVV10": {"on_each_member's_sign": {"agree": 11, "disagree": 0}, "on_each_pair's_order": {"agree": 50, "disagree": 1, "too_close_to_tell": 4}, "mean_difference": -0.37, "mean_absolute_difference_as_percent_of_the_mean_size": 18.8, "mean_absolute_difference_in_changes_between_members_as_percent_of_their_mean_size": 14.4}}}, {"quantity": "the film's energy over the compound's usual crystal, in meV per cation", "methods_and_checks": ["Single points, in VASP unless another code is named, on r²SCAN+rVV10 structures that the learned potential PET-MAD searched, at 0 K with static nuclei. One-shot HSE06 is HSE06's energy and levels on r²SCAN+rVV10's orbitals, without self-consistency. r²SCAN+rVV10's bare surface energies, as means over Wulff shapes, against 17 measured on oxides, nearly all by calorimetry on powders: 28% off on average (our mark is 25%), and 7 are too large in size; the changes between them are 79% off (mark 50%), and 37 of 49 go the right way. This missed our marks. The measurements disagree too: monoclinic ZrO2 has 3.45 J/m² by its heat of solution (Radha et al., 2009), and 1.93 by that of adsorbing water (Drazin and Castro, 2015). r²SCAN+rVV10's shifts of the outer atoms, against 18 from diffraction on TiO2, Al2O3, MgO and ZnO: 64% off on average (our mark is 40%), and 12 are too large in size; 16 of 18 have the right sign. This missed our marks. A search with twice the effort, from another seed, found a lower form, by over 0.02 J/m², in 0 of 40 bare films that keep their phase. The largest gain was 0.00 J/m², or 0% of their mean surface energy. The records give the forms so found, but a film with no such start may have missed as much."], "members": [{"member": "antipolar orthorhombic (Pbca), (001)", "note": "A film that we count as having left this phase is 0.16 J/m² lower in r²SCAN+rVV10. Any faces with which it leaves its phase are passed over, so its faces needn't be those that it has at other thicknesses. It was cut through a plane of cations, which left at least one face grooved or stepped, with its outer plane only partly filled. Its layers here are equal groups of cations in order of their heights as cut, and one may span two planes.", "r²SCAN+rVV10": 591.0, "r²SCAN": 535.5, "PBEsol": 495.1, "LDA": 548.1, "one-shot HSE06": 507.4}, {"member": "antipolar orthorhombic (Pbca), (010)", "note": "A film that we count as having left this phase is 0.06 J/m² lower in r²SCAN+rVV10.", "r²SCAN+rVV10": 573.3, "r²SCAN": 522.8, "PBEsol": 489.0, "LDA": 536.7, "one-shot HSE06": 492.8}, {"member": "antipolar orthorhombic (Pbca), (100)", "note": "A film that we count as having left this phase is 0.36 J/m² lower in r²SCAN+rVV10. Any faces with which it leaves its phase are passed over, so its faces needn't be those that it has at other thicknesses.", "r²SCAN+rVV10": 638.0, "r²SCAN": 588.6, "PBEsol": 545.7, "LDA": 592.8, "one-shot HSE06": 564.7, "HSE06": 563.9}, {"member": "monoclinic (P2₁/c), (001)", "r²SCAN+rVV10": 532.9, "r²SCAN": 462.4, "PBEsol": 448.2, "LDA": 527.7, "one-shot HSE06": 427.2, "HSE06": 426.5}, {"member": "monoclinic (P2₁/c), (010)", "r²SCAN+rVV10": 466.4, "r²SCAN": 404.7, "PBEsol": 385.7, "LDA": 455.2, "one-shot HSE06": 374.6, "HSE06": 374.4}, {"member": "monoclinic (P2₁/c), (100)", "r²SCAN+rVV10": 589.2, "r²SCAN": 524.0, "PBEsol": 484.4, "LDA": 547.3, "one-shot HSE06": 490.3, "HSE06": 489.4}, {"member": "non-polar orthorhombic (Pbcn), (001)", "r²SCAN+rVV10": 699.4, "r²SCAN": 610.9, "PBEsol": 614.4, "LDA": 722.7, "one-shot HSE06": 547.2, "HSE06": 548.1}, {"member": "non-polar orthorhombic (Pbcn), (010)", "note": "A film that we count as having left this phase is 0.08 J/m² lower in r²SCAN+rVV10.", "r²SCAN+rVV10": 568.0, "r²SCAN": 489.1, "PBEsol": 501.1, "LDA": 603.7, "one-shot HSE06": 438.3, "HSE06": 439.3}, {"member": "non-polar orthorhombic (Pbcn), (100)", "note": "A film that we count as having left this phase is 0.41 J/m² lower in r²SCAN+rVV10. Any faces with which it leaves its phase are passed over, so its faces needn't be those that it has at other thicknesses.", "r²SCAN+rVV10": 828.5, "r²SCAN": 735.3, "PBEsol": 719.6, "LDA": 829.6, "one-shot HSE06": 664.2, "HSE06": 664.3}, {"member": "polar orthorhombic (Pca2₁), (001)", "note": "It has left its phase, as it was cut, and its middle fits the monoclinic (P2₁/c) crystal.", "r²SCAN+rVV10": 528.8, "r²SCAN": 460.6, "PBEsol": 444.9, "LDA": 520.1, "one-shot HSE06": 427.6, "HSE06": 427.2}, {"member": "polar orthorhombic (Pca2₁), (010)", "note": "A film that we count as having left this phase is 0.40 J/m² lower in r²SCAN+rVV10. Any faces with which it leaves its phase are passed over, so its faces needn't be those that it has at other thicknesses.", "r²SCAN+rVV10": 647.0, "r²SCAN": 596.6, "PBEsol": 553.9, "LDA": 602.7, "one-shot HSE06": 572.6, "HSE06": 571.8}, {"member": "polar orthorhombic (Pca2₁), (100)", "note": "A film that we count as having left this phase is 0.04 J/m² lower in r²SCAN+rVV10.", "r²SCAN+rVV10": 535.8, "r²SCAN": 479.6, "PBEsol": 464.7, "LDA": 526.6, "one-shot HSE06": 451.2, "HSE06": 450.8}, {"member": "tetragonal (P4₂/nmc), (001)", "note": "A film that we count as having left this phase is 0.13 J/m² lower in r²SCAN+rVV10. Any faces with which it leaves its phase are passed over, so its faces needn't be those that it has at other thicknesses.", "r²SCAN+rVV10": 548.5, "r²SCAN": 494.1, "PBEsol": 478.6, "LDA": 538.8, "one-shot HSE06": 471.6, "HSE06": 470.5}, {"member": "tetragonal (P4₂/nmc), (110)", "note": "A film that we count as having left this phase is 0.64 J/m² lower in r²SCAN+rVV10. Any faces with which it leaves its phase are passed over, so its faces needn't be those that it has at other thicknesses.", "r²SCAN+rVV10": 693.1, "r²SCAN": 637.9, "PBEsol": 614.8, "LDA": 681.8, "one-shot HSE06": 620.5, "HSE06": 618.8}], "agreement": {"margin": 3.0, "all methods": {"on_each_member's_sign": {"agree": 14, "disagree": 0}, "on_each_pair's_order": {"agree": 76, "disagree": 10, "too_close_to_tell": 5}}, "r²SCAN against r²SCAN+rVV10": {"on_each_member's_sign": {"agree": 14, "disagree": 0}, "on_each_pair's_order": {"agree": 85, "disagree": 2, "too_close_to_tell": 4}, "mean_difference": -64.1, "mean_absolute_difference_as_percent_of_the_mean_size": 10.6, "mean_absolute_difference_in_changes_between_members_as_percent_of_their_mean_size": 15.6}, "PBEsol against r²SCAN+rVV10": {"on_each_member's_sign": {"agree": 14, "disagree": 0}, "on_each_pair's_order": {"agree": 84, "disagree": 4, "too_close_to_tell": 3}, "mean_difference": -85.7, "mean_absolute_difference_as_percent_of_the_mean_size": 14.2, "mean_absolute_difference_in_changes_between_members_as_percent_of_their_mean_size": 14.1}, "LDA against r²SCAN+rVV10": {"on_each_member's_sign": {"agree": 14, "disagree": 0}, "on_each_pair's_order": {"agree": 83, "disagree": 4, "too_close_to_tell": 4}, "mean_difference": -14.7, "mean_absolute_difference_as_percent_of_the_mean_size": 3.9, "mean_absolute_difference_in_changes_between_members_as_percent_of_their_mean_size": 27.8}, "one-shot HSE06 against r²SCAN+rVV10": {"on_each_member's_sign": {"agree": 14, "disagree": 0}, "on_each_pair's_order": {"agree": 82, "disagree": 5, "too_close_to_tell": 4}, "mean_difference": -99.3, "mean_absolute_difference_as_percent_of_the_mean_size": 16.5, "mean_absolute_difference_in_changes_between_members_as_percent_of_their_mean_size": 31.2}, "HSE06 against r²SCAN+rVV10": {"on_each_member's_sign": {"agree": 12, "disagree": 0}, "on_each_pair's_order": {"agree": 59, "disagree": 5, "too_close_to_tell": 2}, "mean_difference": -103.0, "mean_absolute_difference_as_percent_of_the_mean_size": 16.9, "mean_absolute_difference_in_changes_between_members_as_percent_of_their_mean_size": 30.2}}}, {"quantity": "the film's gap, in eV", "methods_and_checks": ["Single points, in VASP unless another code is named, on r²SCAN+rVV10 structures that the learned potential PET-MAD searched, at 0 K with static nuclei. One-shot HSE06 is HSE06's energy and levels on r²SCAN+rVV10's orbitals, without self-consistency. The crystals' ionisation energies in HSE06, one-shot or self-consistent, against 9 from photoemission on oxides and GaN: 7% off on average (our mark is 10%), and 3 are too large in size; the changes between them are 71% off (mark 50%), and 24 of 27 go the right way. This missed our marks. A search with twice the effort, from another seed, found a lower form, by over 0.02 J/m², in 0 of 40 bare films that keep their phase. The largest gain was 0.00 J/m², or 0% of their mean surface energy. The records give the forms so found, but a film with no such start may have missed as much. One-shot gaps are wider than self-consistent ones by 10% in TiO2, 32% in CeO2, and within 5% of them in our other compounds that had both."], "members": [{"member": "antipolar orthorhombic (Pbca), (001)", "note": "A film that we count as having left this phase is 0.16 J/m² lower in r²SCAN+rVV10. Any faces with which it leaves its phase are passed over, so its faces needn't be those that it has at other thicknesses. It was cut through a plane of cations, which left at least one face grooved or stepped, with its outer plane only partly filled. Its layers here are equal groups of cations in order of their heights as cut, and one may span two planes.", "r²SCAN+rVV10": 3.87, "one-shot HSE06": 5.05}, {"member": "antipolar orthorhombic (Pbca), (010)", "note": "A film that we count as having left this phase is 0.06 J/m² lower in r²SCAN+rVV10.", "r²SCAN+rVV10": 3.53, "one-shot HSE06": 4.74}, {"member": "antipolar orthorhombic (Pbca), (100)", "note": "A film that we count as having left this phase is 0.36 J/m² lower in r²SCAN+rVV10. Any faces with which it leaves its phase are passed over, so its faces needn't be those that it has at other thicknesses.", "r²SCAN+rVV10": 4.14, "one-shot HSE06": 5.35, "HSE06": 5.24}, {"member": "monoclinic (P2₁/c), (001)", "r²SCAN+rVV10": 3.87, "one-shot HSE06": 5.08, "HSE06": 4.96}, {"member": "monoclinic (P2₁/c), (010)", "r²SCAN+rVV10": 4.12, "one-shot HSE06": 5.33, "HSE06": 5.24}, {"member": "monoclinic (P2₁/c), (100)", "r²SCAN+rVV10": 3.99, "one-shot HSE06": 5.17, "HSE06": 5.05}, {"member": "non-polar orthorhombic (Pbcn), (001)", "r²SCAN+rVV10": 4.1, "one-shot HSE06": 5.23, "HSE06": 5.13}, {"member": "non-polar orthorhombic (Pbcn), (010)", "note": "A film that we count as having left this phase is 0.08 J/m² lower in r²SCAN+rVV10.", "r²SCAN+rVV10": 3.86, "one-shot HSE06": 5.1, "HSE06": 4.99}, {"member": "non-polar orthorhombic (Pbcn), (100)", "note": "A film that we count as having left this phase is 0.41 J/m² lower in r²SCAN+rVV10. Any faces with which it leaves its phase are passed over, so its faces needn't be those that it has at other thicknesses.", "r²SCAN+rVV10": 4.57, "one-shot HSE06": 5.66, "HSE06": 5.58}, {"member": "polar orthorhombic (Pca2₁), (001)", "note": "It has left its phase, as it was cut, and its middle fits the monoclinic (P2₁/c) crystal.", "r²SCAN+rVV10": 4.11, "one-shot HSE06": 5.33, "HSE06": 5.21}, {"member": "polar orthorhombic (Pca2₁), (010)", "note": "A film that we count as having left this phase is 0.40 J/m² lower in r²SCAN+rVV10. Any faces with which it leaves its phase are passed over, so its faces needn't be those that it has at other thicknesses.", "r²SCAN+rVV10": 4.19, "one-shot HSE06": 5.36, "HSE06": 5.25}, {"member": "polar orthorhombic (Pca2₁), (100)", "note": "A film that we count as having left this phase is 0.04 J/m² lower in r²SCAN+rVV10.", "r²SCAN+rVV10": 3.88, "one-shot HSE06": 5.12, "HSE06": 5.01}, {"member": "tetragonal (P4₂/nmc), (001)", "note": "A film that we count as having left this phase is 0.13 J/m² lower in r²SCAN+rVV10. Any faces with which it leaves its phase are passed over, so its faces needn't be those that it has at other thicknesses.", "r²SCAN+rVV10": 4.07, "one-shot HSE06": 5.31, "HSE06": 5.19}, {"member": "tetragonal (P4₂/nmc), (110)", "note": "A film that we count as having left this phase is 0.64 J/m² lower in r²SCAN+rVV10. Any faces with which it leaves its phase are passed over, so its faces needn't be those that it has at other thicknesses.", "r²SCAN+rVV10": 3.77, "one-shot HSE06": 5.01, "HSE06": 4.89}], "agreement": {"margin": 0.05, "all methods": {"on_each_member's_sign": {"agree": 14, "disagree": 0}, "on_each_pair's_order": {"agree": 69, "disagree": 0, "too_close_to_tell": 22}}, "one-shot HSE06 against r²SCAN+rVV10": {"on_each_member's_sign": {"agree": 14, "disagree": 0}, "on_each_pair's_order": {"agree": 69, "disagree": 0, "too_close_to_tell": 22}, "mean_difference": 1.2, "mean_absolute_difference_as_percent_of_the_mean_size": 29.9, "mean_absolute_difference_in_changes_between_members_as_percent_of_their_mean_size": 18.1}, "HSE06 against r²SCAN+rVV10": {"on_each_member's_sign": {"agree": 12, "disagree": 0}, "on_each_pair's_order": {"agree": 49, "disagree": 0, "too_close_to_tell": 17}, "mean_difference": 1.09, "mean_absolute_difference_as_percent_of_the_mean_size": 26.9, "mean_absolute_difference_in_changes_between_members_as_percent_of_their_mean_size": 19.9}}}, {"quantity": "the crystal's ionisation energy through the film's faces, as their mean, in eV", "methods_and_checks": ["Single points, in VASP unless another code is named, on r²SCAN+rVV10 structures that the learned potential PET-MAD searched, at 0 K with static nuclei. One-shot HSE06 is HSE06's energy and levels on r²SCAN+rVV10's orbitals, without self-consistency. The crystals' ionisation energies in HSE06, one-shot or self-consistent, against 9 from photoemission on oxides and GaN: 7% off on average (our mark is 10%), and 3 are too large in size; the changes between them are 71% off (mark 50%), and 24 of 27 go the right way. This missed our marks. A search with twice the effort, from another seed, found a lower form, by over 0.02 J/m², in 0 of 40 bare films that keep their phase. The largest gain was 0.00 J/m², or 0% of their mean surface energy. The records give the forms so found, but a film with no such start may have missed as much. One-shot gaps are wider than self-consistent ones by 10% in TiO2, 32% in CeO2, and within 5% of them in our other compounds that had both."], "members": [{"member": "antipolar orthorhombic (Pbca), (001)", "note": "A film that we count as having left this phase is 0.16 J/m² lower in r²SCAN+rVV10. Any faces with which it leaves its phase are passed over, so its faces needn't be those that it has at other thicknesses. It was cut through a plane of cations, which left at least one face grooved or stepped, with its outer plane only partly filled. Its layers here are equal groups of cations in order of their heights as cut, and one may span two planes.", "r²SCAN+rVV10": 7.77, "one-shot HSE06": 8.53}, {"member": "antipolar orthorhombic (Pbca), (010)", "note": "A film that we count as having left this phase is 0.06 J/m² lower in r²SCAN+rVV10.", "r²SCAN+rVV10": 8.66, "one-shot HSE06": 9.41}, {"member": "antipolar orthorhombic (Pbca), (100)", "note": "A film that we count as having left this phase is 0.36 J/m² lower in r²SCAN+rVV10. Any faces with which it leaves its phase are passed over, so its faces needn't be those that it has at other thicknesses.", "r²SCAN+rVV10": 7.84, "one-shot HSE06": 8.6, "HSE06": 8.59}, {"member": "monoclinic (P2₁/c), (001)", "r²SCAN+rVV10": 7.68, "one-shot HSE06": 8.41, "HSE06": 8.38}, {"member": "monoclinic (P2₁/c), (010)", "r²SCAN+rVV10": 8.16, "one-shot HSE06": 8.89, "HSE06": 8.91}, {"member": "monoclinic (P2₁/c), (100)", "r²SCAN+rVV10": 7.83, "one-shot HSE06": 8.56, "HSE06": 8.57}, {"member": "non-polar orthorhombic (Pbcn), (001)", "r²SCAN+rVV10": 7.5, "one-shot HSE06": 8.26, "HSE06": 8.25}, {"member": "non-polar orthorhombic (Pbcn), (010)", "note": "A film that we count as having left this phase is 0.08 J/m² lower in r²SCAN+rVV10.", "r²SCAN+rVV10": 7.86, "one-shot HSE06": 8.62, "HSE06": 8.6}, {"member": "non-polar orthorhombic (Pbcn), (100)", "note": "A film that we count as having left this phase is 0.41 J/m² lower in r²SCAN+rVV10. Any faces with which it leaves its phase are passed over, so its faces needn't be those that it has at other thicknesses.", "r²SCAN+rVV10": 7.93, "one-shot HSE06": 8.68, "HSE06": 8.68}, {"member": "polar orthorhombic (Pca2₁), (001)", "note": "It has left its phase, as it was cut, and its middle fits the monoclinic (P2₁/c) crystal."}, {"member": "polar orthorhombic (Pca2₁), (010)", "note": "A film that we count as having left this phase is 0.40 J/m² lower in r²SCAN+rVV10. Any faces with which it leaves its phase are passed over, so its faces needn't be those that it has at other thicknesses.", "r²SCAN+rVV10": 7.72, "one-shot HSE06": 8.48, "HSE06": 8.47}, {"member": "polar orthorhombic (Pca2₁), (100)", "note": "A film that we count as having left this phase is 0.04 J/m² lower in r²SCAN+rVV10.", "r²SCAN+rVV10": 7.88, "one-shot HSE06": 8.64, "HSE06": 8.63}, {"member": "tetragonal (P4₂/nmc), (001)", "note": "A film that we count as having left this phase is 0.13 J/m² lower in r²SCAN+rVV10. Any faces with which it leaves its phase are passed over, so its faces needn't be those that it has at other thicknesses.", "r²SCAN+rVV10": 8.22, "one-shot HSE06": 8.93, "HSE06": 8.94}, {"member": "tetragonal (P4₂/nmc), (110)", "note": "A film that we count as having left this phase is 0.64 J/m² lower in r²SCAN+rVV10. Any faces with which it leaves its phase are passed over, so its faces needn't be those that it has at other thicknesses.", "r²SCAN+rVV10": 8.17, "one-shot HSE06": 8.87, "HSE06": 8.89}], "agreement": {"margin": 0.05, "all methods": {"on_each_member's_sign": {"agree": 13, "disagree": 0}, "on_each_pair's_order": {"agree": 65, "disagree": 0, "too_close_to_tell": 13}}, "one-shot HSE06 against r²SCAN+rVV10": {"on_each_member's_sign": {"agree": 13, "disagree": 0}, "on_each_pair's_order": {"agree": 65, "disagree": 0, "too_close_to_tell": 13}, "mean_difference": 0.743, "mean_absolute_difference_as_percent_of_the_mean_size": 9.4, "mean_absolute_difference_in_changes_between_members_as_percent_of_their_mean_size": 6.9}, "HSE06 against r²SCAN+rVV10": {"on_each_member's_sign": {"agree": 11, "disagree": 0}, "on_each_pair's_order": {"agree": 44, "disagree": 0, "too_close_to_tell": 11}, "mean_difference": 0.738, "mean_absolute_difference_as_percent_of_the_mean_size": 9.4, "mean_absolute_difference_in_changes_between_members_as_percent_of_their_mean_size": 6.9}}}, {"quantity": "the mean surface stress, in N/m", "methods_and_checks": ["Single points, in VASP unless another code is named, on r²SCAN+rVV10 structures that the learned potential PET-MAD searched, at 0 K with static nuclei. One-shot HSE06 is HSE06's energy and levels on r²SCAN+rVV10's orbitals, without self-consistency. It hasn't been checked against measurements. A search with twice the effort, from another seed, found a lower form, by over 0.02 J/m², in 0 of 40 bare films that keep their phase. The largest gain was 0.00 J/m², or 0% of their mean surface energy. The records give the forms so found, but a film with no such start may have missed as much."], "members": [{"member": "antipolar orthorhombic (Pbca), (001)", "note": "A film that we count as having left this phase is 0.16 J/m² lower in r²SCAN+rVV10. Any faces with which it leaves its phase are passed over, so its faces needn't be those that it has at other thicknesses. It was cut through a plane of cations, which left at least one face grooved or stepped, with its outer plane only partly filled. Its layers here are equal groups of cations in order of their heights as cut, and one may span two planes.", "r²SCAN+rVV10": 0.05}, {"member": "antipolar orthorhombic (Pbca), (010)", "note": "A film that we count as having left this phase is 0.06 J/m² lower in r²SCAN+rVV10.", "r²SCAN+rVV10": -2.0}, {"member": "antipolar orthorhombic (Pbca), (100)", "note": "A film that we count as having left this phase is 0.36 J/m² lower in r²SCAN+rVV10. Any faces with which it leaves its phase are passed over, so its faces needn't be those that it has at other thicknesses.", "r²SCAN+rVV10": -0.83}, {"member": "monoclinic (P2₁/c), (001)", "r²SCAN+rVV10": 3.59}, {"member": "monoclinic (P2₁/c), (010)", "r²SCAN+rVV10": 2.83}, {"member": "monoclinic (P2₁/c), (100)", "r²SCAN+rVV10": 0.11}, {"member": "non-polar orthorhombic (Pbcn), (001)", "r²SCAN+rVV10": -0.21}, {"member": "non-polar orthorhombic (Pbcn), (010)", "note": "A film that we count as having left this phase is 0.08 J/m² lower in r²SCAN+rVV10.", "r²SCAN+rVV10": 2.14}, {"member": "non-polar orthorhombic (Pbcn), (100)", "note": "A film that we count as having left this phase is 0.41 J/m² lower in r²SCAN+rVV10. Any faces with which it leaves its phase are passed over, so its faces needn't be those that it has at other thicknesses.", "r²SCAN+rVV10": -2.08}, {"member": "polar orthorhombic (Pca2₁), (001)", "note": "It has left its phase, as it was cut, and its middle fits the monoclinic (P2₁/c) crystal."}, {"member": "polar orthorhombic (Pca2₁), (010)", "note": "A film that we count as having left this phase is 0.40 J/m² lower in r²SCAN+rVV10. Any faces with which it leaves its phase are passed over, so its faces needn't be those that it has at other thicknesses.", "r²SCAN+rVV10": -0.54}, {"member": "polar orthorhombic (Pca2₁), (100)", "note": "A film that we count as having left this phase is 0.04 J/m² lower in r²SCAN+rVV10.", "r²SCAN+rVV10": 0.98}, {"member": "tetragonal (P4₂/nmc), (001)", "note": "A film that we count as having left this phase is 0.13 J/m² lower in r²SCAN+rVV10. Any faces with which it leaves its phase are passed over, so its faces needn't be those that it has at other thicknesses.", "r²SCAN+rVV10": 2.09}, {"member": "tetragonal (P4₂/nmc), (110)", "note": "A film that we count as having left this phase is 0.64 J/m² lower in r²SCAN+rVV10. Any faces with which it leaves its phase are passed over, so its faces needn't be those that it has at other thicknesses.", "r²SCAN+rVV10": 5.21}]}, {"quantity": "the vacuum's level beside the polarisation's negative face, over that beside its positive one, in eV", "methods_and_checks": ["Single points, in VASP unless another code is named, on r²SCAN+rVV10 structures that the learned potential PET-MAD searched, at 0 K with static nuclei. One-shot HSE06 is HSE06's energy and levels on r²SCAN+rVV10's orbitals, without self-consistency. It hasn't been checked against measurements. A search with twice the effort, from another seed, found a lower form, by over 0.02 J/m², in 0 of 40 bare films that keep their phase. The largest gain was 0.00 J/m², or 0% of their mean surface energy. The records give the forms so found, but a film with no such start may have missed as much."], "members": [{"member": "polar orthorhombic (Pca2₁), (001)", "note": "It has left its phase, as it was cut, and its middle fits the monoclinic (P2₁/c) crystal.", "r²SCAN+rVV10": 0.0, "r²SCAN": 0.0, "PBEsol": 0.0, "LDA": 0.0}, {"member": "polar orthorhombic (Pca2₁), (100)", "note": "A film that we count as having left this phase is 0.04 J/m² lower in r²SCAN+rVV10.", "r²SCAN+rVV10": 0.2, "r²SCAN": 0.2, "PBEsol": 0.18, "LDA": 0.18}], "agreement": {"margin": 0.05, "all methods": {"on_each_member's_sign": {"agree": 1, "disagree": 0, "too_close_to_tell": 1}, "on_each_pair's_order": {"agree": 1, "disagree": 0}}, "r²SCAN against r²SCAN+rVV10": {"on_each_member's_sign": {"agree": 1, "disagree": 0, "too_close_to_tell": 1}, "on_each_pair's_order": {"agree": 1, "disagree": 0}, "mean_difference": 0.0, "mean_absolute_difference_as_percent_of_the_mean_size": 0.0, "mean_absolute_difference_in_changes_between_members_as_percent_of_their_mean_size": 0.0}, "PBEsol against r²SCAN+rVV10": {"on_each_member's_sign": {"agree": 1, "disagree": 0, "too_close_to_tell": 1}, "on_each_pair's_order": {"agree": 1, "disagree": 0}, "mean_difference": -0.01, "mean_absolute_difference_as_percent_of_the_mean_size": 10.0, "mean_absolute_difference_in_changes_between_members_as_percent_of_their_mean_size": 10.0}, "LDA against r²SCAN+rVV10": {"on_each_member's_sign": {"agree": 1, "disagree": 0, "too_close_to_tell": 1}, "on_each_pair's_order": {"agree": 1, "disagree": 0}, "mean_difference": -0.01, "mean_absolute_difference_as_percent_of_the_mean_size": 10.0, "mean_absolute_difference_in_changes_between_members_as_percent_of_their_mean_size": 10.0}}}, {"quantity": "the polar shift in the film's middle, as a percentage of the crystal's", "methods_and_checks": ["Single points, in VASP unless another code is named, on r²SCAN+rVV10 structures that the learned potential PET-MAD searched, at 0 K with static nuclei. One-shot HSE06 is HSE06's energy and levels on r²SCAN+rVV10's orbitals, without self-consistency. It hasn't been checked against measurements. A search with twice the effort, from another seed, found a lower form, by over 0.02 J/m², in 0 of 40 bare films that keep their phase. The largest gain was 0.00 J/m², or 0% of their mean surface energy. The records give the forms so found, but a film with no such start may have missed as much."], "members": [{"member": "polar orthorhombic (Pca2₁), (001)", "note": "It has left its phase, as it was cut, and its middle fits the monoclinic (P2₁/c) crystal."}, {"member": "polar orthorhombic (Pca2₁), (010)", "note": "A film that we count as having left this phase is 0.40 J/m² lower in r²SCAN+rVV10. Any faces with which it leaves its phase are passed over, so its faces needn't be those that it has at other thicknesses.", "r²SCAN+rVV10": 104.0}, {"member": "polar orthorhombic (Pca2₁), (100)", "note": "A film that we count as having left this phase is 0.04 J/m² lower in r²SCAN+rVV10.", "r²SCAN+rVV10": 84.0}]}]}